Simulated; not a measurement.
{"formula": "AgMgGaSe3", "space_group": "Cm", "property": "point defect", "of": {"defect": "Mg on Ag's site"}, "method": {"name": "HSE06 supercell at one k-point, with the atoms held where r²SCAN+rVV10 left them after a search in PBEsol, and corrected for its size", "program": "VASP 6.6.1, with our DFT code for the band gap and the permittivities, and pydefect 0.10.1 for the correction", "known_error": "This sort of defect wasn't checked systematically, but donors' levels deeper than 0.1 eV were 0.3 eV from measured ones on average, and anion vacancies' 0.5 eV."}, "notes": ["Charges from +1 to −1 were calculated, in a supercell of 48 atoms whose images lie 10.1 Å apart. There, at one mean-value k-point, away from Γ, VASP relaxed eleven defect structures with PBEsol, and then, with r²SCAN+rVV10, the best at each charge that the defect held. A relaxation stops, often at its first step in the second functional, once it is predicted to gain under 4 meV more in the first or 8 meV in the second, and that gain is counted. One that runs out of steps may have up to 50 meV left. The size correction (after Kumagai and Oba) uses a static permittivity of 8.3 to 9.9 by axis.", "Only the nearest neighbours are listed, so longer bonds may be left out.", "A shallow level's depth isn't the hybrid's own, since the model takes its mass and permittivity from the study in r²SCAN.", "The remaining notes are on the crystal's structure and ground state.", "r²SCAN+rVV10 puts Cu's and Ag's filled d levels too high, so such a compound's gap is typically 0.6 to 1.1 eV too narrow, and can close."], "structure": {"cell": {"a": 13.7, "b": 4.051, "c": 6.013, "beta": 115.65}, "sites": [["Ag", "2a", 0, 0, 0], ["Mg", "2a", 0.3271, 0, 0.3167], ["Ga", "2a", 0.6588, 0, 0.6695], ["Se", "2a", 0.1665, 0, 0.4377], ["Se", "2a", 0.4977, 0, 0.7179], ["Se", "2a", 0.8182, 0, 0.0538]], "relaxed_in": "r²SCAN+rVV10", "starting_structure": "a calculated one, made by putting other elements into a structure from the Materials Project or the Crystallography Open Database and relaxing it with the learned potential PET-OMat"}, "values": {"host_band_gap_eV": 1.3, "stable_charges": [1, 0], "transition_levels": [{"charges": "+1/0", "above_valence_band_eV": 1.27, "below_conduction_band_eV": 0.03, "kind": "shallow donor"}]}, "ground_state": {"method": "r²SCAN+rVV10", "program": "our DFT code", "energy_above_hull_meV_per_atom": 37, "magnetic_order": "none"}, "notes_on_the_results": {"notes": ["VASP then ran HSE06 on two of the defect's structures and on the perfect cell, with the atoms held. Those are the states that were stable in r²SCAN or might become so, and the hybrid hasn't tested any other charge. The valence-band top is the perfect cell's highest level, moved by r²SCAN's step from its k-point to the true top, and the gap of 1.3 eV is HSE06's by our DFT code.", "As the Fermi level rises through the gap, the defect's charge goes from +1 to 0. (+1/0) is shallow: no deeper state of its electron was found, and a hydrogen-like model with a calculated band mass of 0.16 free-electron masses binds it by roughly 0.028 eV. No negative state was found to be stable in the gap.", "Counting from the valence-band top, the study from r²SCAN+rVV10's energies, in the same gap, has (+1/0) shallow, about 0.028 eV from the conduction-band bottom by a hydrogen-like model.", "At a charge of +1, it has 4 Se at 2.54 to 2.62 Å, where Ag had 4 Se at 2.64 Å.", "At a charge of −1 the extra electrons spread widely from each of the search's usual starting structures that settled in PBEsol, whose conduction band lies too low. So four distorted starting structures were relaxed again at a k-point where that band lies 0.17 eV higher. The lowest structure that kept those electrons localised was relaxed in r²SCAN+rVV10 at the usual k-point, and kept them there too."]}, "run_times": {"this_property": ["Our DFT code, r²SCAN single point, 2 runs (6 atoms): 11 s (64 k-points) and 38 s (243 k-points) on 4 vCPUs (Intel Xeon).", "Our DFT code, r²SCAN single point with band energies, 3 runs (6 atoms): from 9 s (135 k-points, bands at 4 k-points) to 66 s (144 k-points, bands at 283 k-points) on 4 vCPUs, summing to 85 s.", "Our DFT code, HSE06 single point with band energies (6 atoms, 135 k-points, bands at 2 k-points): 62 s on 16 vCPUs (AMD EPYC).", "Our DFT code, r²SCAN DFPT Γ-point phonons, permittivity and Born charges with their ground state (6 atoms, 144 k-points, further k-points of its own for the field's response): 1.7 min on 4 vCPUs (AMD EPYC 9R45).", "pydefect, finite-size charge corrections, 19 runs: 2 to 3 s each on 4 vCPUs, summing to 49 s.", "Its runs, timed or not, include those on the perfect crystal, and the semilocal search for the defect's structures."]}}